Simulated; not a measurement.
{"formula": "ScGaS3", "space_group": "Pnma", "property": "electronic permittivity and Born charges", "method": {"name": "HSE06 perturbation theory, with the ions held, on the structure from r²SCAN", "program": "dft", "known_error": "In our tests of HSE06 on 19 crystals without moments, the electronic permittivity was typically 2% from the measured one, and at worst 35% too low."}, "notes": ["The indices and the reflectance, at normal incidence, hold well below the gap and above the vibrations, and the polarisability is by Clausius and Mossotti's relation. A single permittivity is a mean over directions, and the single index and the reflectance follow from the mean electronic permittivity. The principal indices are listed lowest first, and the birefringence is their spread.", "Tensors have x along a and y in the plane of a and b, and a Born tensor is that of the atom at its site's listed position, with a row for each direction of the field. An element's sites are numbered in the structure's order.", "The structure's stability wasn't tested in HSE06.", "The remaining notes are on the crystal's structure and ground state.", "The gap in r²SCAN is typically 20 to 30% too narrow, by our tests."], "structure": {"cell": {"a": 10.079, "b": 3.709, "c": 12.347}, "sites": [["Sc", "4c", 0.103, 0.25, 0.1149], ["Ga", "4c", 0.2689, 0.25, 0.7997], ["S", "4c", 0.0817, 0.25, 0.9017], ["S", "4c", 0.0995, 0.25, 0.3269], ["S", "4c", 0.2278, 0.25, 0.6181]], "relaxed_in": "r²SCAN", "starting_structure": "a guess, made by putting other elements into another crystal's structure, and relaxing or resizing it with learned potentials"}, "values": {"electronic_permittivity": 5.11, "refractive_index": 2.26, "principal_refractive_indices": [2.189, 2.202, 2.384], "birefringence": 0.194, "reflectance_below_the_gap": 0.149, "electronic_polarisability_Å3_per_formula_unit": 15.9, "electronic_permittivity_tensor": [[4.79, 0, 0], [0, 5.68, 0], [0, 0, 4.85]], "born_charges_e": [{"site": "Sc", "mean": 3.31, "tensor": [[2.54, 0, 0.96], [0, 4.22, 0], [0.87, 0, 3.16]]}, {"site": "Ga", "mean": 2.45, "tensor": [[2.28, 0, -1.25], [0, 2.83, 0], [-1.11, 0, 2.24]]}, {"site": "S1", "mean": -2.25, "tensor": [[-2.42, 0, 0.37], [0, -2.03, 0], [0.45, 0, -2.32]]}, {"site": "S2", "mean": -1.66, "tensor": [[-1.01, 0, -0.65], [0, -2.44, 0], [-0.35, 0, -1.54]]}, {"site": "S3", "mean": -1.84, "tensor": [[-1.4, 0, 0.52], [0, -2.58, 0], [0.44, 0, -1.55]]}]}, "ground_state": {"method": "r²SCAN", "program": "dft", "energy_above_hull_meV_per_atom": 3, "magnetic_order": "none"}, "run_times": {"this_property": ["HSE06 single point (20 atoms, 12 k-points): 20 s on 16 vCPUs (AMD EPYC).", "HSE06 DFPT permittivity and Born charges with their ground state (20 atoms, 12 k-points, further k-points of its own for the field's response): 2.7 min on 32 vCPUs (AMD EPYC).", "Together these used 92 vCPU-minutes."]}}